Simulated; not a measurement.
{"what": "The passage of one Sr atom through monolayer h-BN with no defect.", "series": ["Metals through monolayer h-BN with no defect (the metal changes)", "Sr through openings in monolayer h-BN (the opening changes)", "Sr through sheets with no defect (the sheet changes)"], "method": "Plane-wave PAW DFT in our DFT code, with a smooth cutoff about 510 eV, Gaussian smearing of 0.01 eV, a dipole correction and a search for lower electronic states at each minimum and top. Structures, and every value that names no other method, are from r²SCAN+rVV10 on Γ alone, at its own lattice constant. The values of HSE06+rVV10, rev-vdW-DF2, RPBE are single points at those structures, and not their own minima or saddles. HSE06's rVV10 has our DFT code's own fitted damping. RPBE has no dispersion. The periodic cell is neutral, with one guest, and the sheet free-standing, with no substrate, metal film or field. Energies are static, with no zero-point or thermal terms, and with collinear spin and no spin–orbit coupling.", "search": "The learned potential PET-MAD-S 1.6 proposed the structures: it dropped the atom on up to ten spots of each face (or of one, where they're alike) and put it at 16 random places in the sheet, all within 2.3 Å of the cell's middle, and relaxed 8 ways through, of which 1 had its minima relaxed in DFT. The minima and tops given here were then relaxed in r²SCAN+rVV10, with every atom free and the cell fixed, the tops by a climbing elastic band. The atom was also dropped on any of the usual sites that those lacked in r²SCAN+rVV10 itself. The path is the lowest over all those hops, which may be joined through copies by symmetry. Hops that looked far lower than the highest weren't climbed. No path was tried on which the atom stays behind in place of one of the sheet's, so a lower route may exist.", "lab_check": "The barriers are unchecked, as we found no measured one for a metal's passage through a known opening. Against related measurements, mostly on supported sheets or bulk crystals, r²SCAN+rVV10 missed two of our marks. Taking a top under the free atom's energy plus 0.3 eV as passable, it gave 4 of 5 reported outcomes (3 of them inferred with DFT's help), but not the only one that was blocked, Au at bilayer silica. For K on graphene it gave a binding 46% (0.46 eV) stronger, and a height just over 7% lower, than those on graphite, against marks of 25% and 7%. It met our marks on 6 bond lengths in graphene's holes (1.2% off on average; 4 are EXAFS fits of N-doped carbon powders) and on adatoms' sites and magnetism (5 of 6 right, but not Co's site).", "known_errors": "The search can miss a lower path or minimum. A second one, with other random starts and twice the effort, moved 5 of 58 random cases' barriers by over 0.1 eV: one down by 0.4 eV (53%), and four up by 8 to 14%. Another learned potential led DFT to a barrier over 0.1 eV lower in 2 of 27 (by 4 to 5%), and to such a deeper minimum in 1 of 28 (by 7% of its binding). Cells about twice as large moved 10 barriers by 0.05 eV on average (1.5% of their mean, but 45% of the smallest), and their binding energies by up to 7%, though the cases that depend most on the k-mesh weren't among them. In 4 cases VASP, on the same structures, differed by up to 0.02 eV in the barrier (at most 8%) and up to 0.13 eV in the binding energy (29% of that one).", "definitions": "A minimum counts if the guest has pulled none of the sheet's atoms from its place, or else only where no other was found. A landing is the lowest such one that an atom dropped from that side relaxed into, which can lie within the sheet, or at which the proposed paths stopped at over 0.5 Å from the middle on that side, if the way from there has the same top. A barrier is the path's top over that landing, so it leaves out the energy to get away again afterwards. The binding energy is the free atom's and the empty sheet's, less that of the deepest minimum that counts, which needn't lie on the path. A height is over the sheet's middle plane, as that lies about the atom. The solid metal is fcc Sr.", "empty_sheet": {"cell": "B36N36", "unstrained_lattice_constant_A": 2.499, "faces_are_alike": true, "widest_straight_channel_radius_to_the_nuclei_A": 1.44, "buckling_A": 0.01, "cell_moment_muB": {"r²SCAN+rVV10": 0.0, "HSE06+rVV10": 0.0, "rev-vdW-DF2": 0.0, "RPBE": 0.0}, "highest_filled_and_lowest_empty_level_from_the_upper_vacuum_eV": {"r²SCAN+rVV10": [-6.04, -0.84], "HSE06+rVV10": [-6.58, -1.03]}}, "free_atom_moment_muB": {"r²SCAN+rVV10": 0.0, "HSE06+rVV10": 0.0, "rev-vdW-DF2": 0.0, "RPBE": 0.0}, "energies": {"barrier_from_above_eV": {"r²SCAN+rVV10": 9.02, "HSE06+rVV10": 9.73, "rev-vdW-DF2": 9.15, "RPBE": 8.75}, "binding_energy_eV": {"r²SCAN+rVV10": 0.22, "HSE06+rVV10": 0.24, "rev-vdW-DF2": 0.22, "RPBE": -0.13}, "top_over_the_free_atom_eV": {"r²SCAN+rVV10": 8.79, "HSE06+rVV10": 9.5, "rev-vdW-DF2": 8.93, "RPBE": 8.88}, "deepest_minimum_over_the_solid_metal_eV": {"r²SCAN+rVV10": 1.76}, "top_over_the_solid_metal_eV": {"r²SCAN+rVV10": 10.77}}, "agreement": {"barrier_from_above": "The 4 functionals span 0.98 eV (11% of r²SCAN+rVV10's value), and agree on the sign.", "binding_energy": "The 4 functionals span 0.37 eV (168% of r²SCAN+rVV10's value), and differ in sign.", "top_over_the_free_atom": "The 4 functionals span 0.71 eV (8% of r²SCAN+rVV10's value), and agree on the sign."}, "rates": {"about": "log₁₀ of the passages a second of an atom at the upper landing, by Arrhenius's law with an assumed, and not calculated, attempt frequency of 10¹³ per second. It leaves out getting away on the far side, and the atom's leaving by easier ways.", "at_100_C": {"r²SCAN+rVV10": -108.8, "HSE06+rVV10": -118.4, "rev-vdW-DF2": -110.6, "RPBE": -105.2, "spread_in_decades": 13.2}, "at_400_C": {"r²SCAN+rVV10": -54.5, "HSE06+rVV10": -59.8, "rev-vdW-DF2": -55.5, "RPBE": -52.5, "spread_in_decades": 7.3}}, "landing_from_above": {"height_A": 3.48, "nearest_neighbours_A": {"N": [3.47], "B": [3.75, 3.77, 3.82]}, "guest_hirshfeld_moment_muB": 0.0, "guest_bader_charge_e": 0.17, "largest_move_of_a_sheet_atom_A": 0.05, "cell_moment_muB": {"r²SCAN+rVV10": 0.0, "HSE06+rVV10": 0.0, "rev-vdW-DF2": 0.0, "RPBE": 0.0}, "highest_filled_and_lowest_empty_level_from_the_upper_vacuum_eV": {"r²SCAN+rVV10": [-3.45, -1.44], "HSE06+rVV10": [-3.58, -1.37]}}, "top_of_the_path": {"height_A": -0.06, "nearest_neighbours_A": {"N": [2.28, 2.43, 2.55, 2.66], "B": [2.39, 2.52, 2.59, 2.73]}, "guest_hirshfeld_moment_muB": 0.1, "guest_bader_charge_e": 1.49, "sheet_bonds_opened": ["B–N from 1.44 to 4.03 Å", "B–N from 1.44 to 4.34 Å"], "largest_move_of_a_sheet_atom_A": 2.54, "cell_moment_muB": {"r²SCAN+rVV10": 0.0, "HSE06+rVV10": 0.0, "rev-vdW-DF2": 0.0, "RPBE": 0.0}, "highest_filled_and_lowest_empty_level_from_the_upper_vacuum_eV": {"r²SCAN+rVV10": [-4.3, -2.81], "HSE06+rVV10": [-4.74, -2.79]}, "energy_of_bending_the_sheet_alone_eV": 14.11}, "path": {"about": "From above to below, in r²SCAN+rVV10. Energies count from the landing from above, and the images' include the smearing's entropy.", "steps": [{"minimum_eV": 0.0, "height_A": 3.48, "nearest_neighbours_A": {"N": [3.47], "B": [3.75, 3.77, 3.82]}}, {"hop": "climbed", "top_eV": 9.02, "images_height_A": [3.48, 3.49, 3.06, 2.4, 1.69, -0.06, -2.41, -2.61, -3.53], "images_eV": [0.0, 0.0, 0.28, 4.28, 7.09, 9.02, 5.77, 0.64, 0.0], "images_cell_moment_muB": [0.0, 0.0, 0.0, 0.0, 0.0, 0.0, 0.0, 0.0, 0.0]}, {"minimum_eV": 0.0, "height_A": -3.53, "nearest_neighbours_A": {"N": [3.75, 3.82, 3.88], "B": [3.77, 3.82, 3.89]}}, {"hop": "not climbed, as it looked far lower than the highest"}, {"minimum_eV": 0.0, "height_A": -3.48, "nearest_neighbours_A": {"N": [3.47], "B": [3.75, 3.77, 3.82]}}]}, "structures": {"about": "Cartesian positions in Å, from r²SCAN+rVV10, of the guest and of 24 of the sheet's atoms about its way.", "cell": [[14.996, 0.0, 0.0], [-7.498, 12.987, 0.0], [0.0, 0.0, 14.0]], "empty": ["B 0.00 1.44 0.00", "N 1.25 0.72 0.00", "B -1.25 3.61 0.00", "N 0.00 2.89 0.00", "B 2.50 -2.89 0.00", "B 1.25 -0.72 0.00", "N 2.50 -1.44 0.00", "B 2.50 1.44 0.00", "N 3.75 0.72 0.00", "B 1.25 3.61 0.00", "N 2.50 2.89 0.00", "B 3.75 -0.72 0.00", "N -3.75 0.72 0.00", "B -2.50 -2.89 0.00", "N -1.25 -3.61 0.00", "B -3.75 -0.72 0.00", "N -2.50 -1.44 0.00", "B -2.50 1.44 0.00", "N -1.25 0.72 0.00", "N -2.50 2.89 0.00", "B 0.00 -2.89 0.00", "N 1.25 -3.61 0.00", "B -1.25 -0.72 0.00", "N 0.00 -1.44 0.00"], "landing_from_above": ["Sr 0.03 -1.32 3.47", "B 0.00 1.45 -0.01", "N 1.25 0.72 -0.02", "B -1.25 3.61 0.02", "N 0.00 2.89 0.00", "B 2.50 -2.89 0.00", "B 1.25 -0.72 -0.02", "N 2.50 -1.44 -0.02", "B 2.50 1.44 -0.02", "N 3.75 0.72 -0.01", "B 1.25 3.61 -0.01", "N 2.50 2.89 -0.02", "B 3.75 -0.72 -0.01", "N -3.75 0.72 0.01", "B -2.50 -2.89 -0.02", "N -1.25 -3.61 -0.02", "B -3.75 -0.72 -0.01", "N -2.50 -1.44 -0.02", "B -2.50 1.44 0.01", "N -1.25 0.72 -0.01", "N -2.50 2.89 0.02", "B 0.00 -2.89 -0.01", "N 1.25 -3.61 0.00", "B -1.26 -0.72 -0.02", "N 0.00 -1.44 0.01"], "top_of_the_path": ["Sr 0.27 -0.87 0.31", "B 0.04 1.54 -0.95", "N 1.26 0.84 -0.82", "B -1.27 3.67 -0.59", "N -0.02 2.97 -0.72", "B 2.56 -2.97 0.61", "B 1.69 -1.64 2.33", "N 2.59 -1.58 1.10", "B 2.43 1.45 -0.30", "N 3.64 0.70 0.20", "B 1.24 3.66 -0.45", "N 2.48 2.92 -0.27", "B 3.71 -0.73 0.57", "N -3.77 0.76 -0.38", "B -2.43 -2.84 0.14", "N -1.21 -3.54 0.59", "B -3.77 -0.67 -0.21", "N -2.49 -1.40 -0.33", "B -2.55 1.51 -0.64", "N -1.33 0.79 -1.02", "N -2.53 2.94 -0.56", "B 0.12 -3.20 1.28", "N 1.31 -3.71 0.58", "B -1.60 -0.62 -1.16", "N 0.44 -2.26 2.30"]}, "run_times": ["relaxation with r²SCAN+rVV10 in our DFT code (2 atoms): 4 s on 8 vCPUs (AMD EPYC).", "starting structures, relaxed by the learned potential PET-MAD-S 1.6 (72 atoms): 69 s on 4 vCPUs (AMD EPYC).", "r²SCAN+rVV10 relaxations in our DFT code, with searches for lower electronic states, 8 runs (72 to 73 atoms): 25 to 184 s each on 16 vCPUs (AMD EPYC, Intel Xeon).", "a search for resting places and paths, by the learned potential PET-MAD-S 1.6 (73 atoms): 1,038 s on 8 vCPUs (AMD EPYC).", "r²SCAN+rVV10 climbing elastic band in our DFT code, with a search for lower electronic states at its top, 2 runs (73 atoms): 394 to 943 s each on 16 vCPUs (AMD EPYC).", "single points in our DFT code, with searches for lower electronic states, by r²SCAN+rVV10, rev-vdW-DF2, RPBE, 4 runs (1 to 73 atoms): 69 to 156 s each on 16 vCPUs (AMD EPYC, Intel Xeon).", "HSE06+rVV10 single point in our DFT code, started from r²SCAN+rVV10's, with searches for lower electronic states, 4 runs (1 to 73 atoms): 14 to 20 s each on one H200.", "single points in our DFT code, with searches for lower electronic states, by r²SCAN+rVV10 (72 atoms): 79 s on 16 vCPUs (AMD EPYC).", "r²SCAN+rVV10 relaxation of the solid metal in our DFT code (1 atoms): 63 s on 8 vCPUs (AMD EPYC)."]}